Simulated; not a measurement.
{"fragment": "CN", "formula": "CN", "face": "Ru(10-11)", "about": "Part of a network of reactions for the thermal atomic layer deposition of Ru on itself. The slab was cut from the crystal at rev-vdW-DF2's lattice (a = 2.711, c = 4.276 Å), and is 6.5 Å thick, with its lowest 50% of atoms held. In rev-vdW-DF2 its surface energy is 10% above that of the lowest face that was tried, (0001). In rev-vdW-DF2's tests of this slab with Cl, CO and an adatom, a finer k-mesh than the energies' moved an energy of adsorption by up to 0.02 eV (1.0%), a wider cell (where the site was the same) by 0.008 eV (0.4%), and more held layers by 0.09 eV (4.8%), where the percentages are of those energies' mean size.", "method": "Plane-wave PAW DFT. rev-vdW-DF2 made the structures and vibrations, from starts that learned potentials proposed, and r²SCAN+rVV10, optB88-vdW and RPBE are single points on those structures. optB88-vdW is close kin to rev-vdW-DF2, so their agreement shows little, and RPBE has no dispersion, so it binds large fragments too weakly. A star marks what is adsorbed. Each fragment is alone in its cell on a clean face, where a film that grows is crowded and rough. Energies are electronic, with no zero-point energy unless they say so. The slab is Ru56, with its lowest 28 atoms held, in a cell of 0.93 nm² by 20 Å, with a dipole correction. Its k-mesh is 2×2 shifted for structures and 3×3 for energies, which are extrapolated from a Gaussian smearing of 0.2 eV. Each energy had a search for lower electronic states. rev-vdW-DF2's also tested for a magnet, and the other methods have spin only where it found one. Free molecules and solids were relaxed in rev-vdW-DF2 too, in cells and meshes of their own, and each method has one cutoff for them and the slab. Atoms count as bonded within 1.22 times the sum of their covalent radii plus 0.1 Å, and hollows of different stacking aren't told apart. Wavenumbers are with the slab held still, so by the reduced mass the stretch of a bond to one of its atoms is too low, by up to about half where that atom is much the lighter.", "search": "The learned potential PET-MAD relaxed 40 starts, which were made by docking it at random sites. It then tried 16 changes to the lowest. Another learned potential relaxed 48 more starts. DFT relaxed 2 of the proposed structures.", "known_errors": ["Against 9 binding energies of H, O and small molecules on Ru, Rh and Ir, derived from measurements, the mean absolute error was 0.33 eV (29% of the mean size) in rev-vdW-DF2, 0.49 (43%) in r²SCAN+rVV10, 0.33 (29%) in optB88-vdW and 0.29 (25%) in RPBE. In rev-vdW-DF2, all of them were too strong. RPBE's error is mostly that of NH₃ and two alkanes, which it binds too weakly or not at all. In rev-vdW-DF2, 7 differences between them of over 0.2 eV (0.61 on average) were 25% off, and 100% had the right sign. So rev-vdW-DF2 missed our pass mark (0.2 eV and 25%, with differences under 50% off and 85% right in sign). Trends between faces are barely tested. No measured case had a halogen, a precursor or a large ligand, or was on Mo or a compound.", "A random 75 early fragments were searched again, about three times as hard and from another seed. In rev-vdW-DF2 that found a state over 0.1 eV lower (3% of a mean formation energy) in 6 of them, by at most 0.8 eV. The larger ones among them had had about 50 to 65 starts on PET-MAD, where later ones have 112."], "formation_energy_eV": {"reaction": "CH4(g) + NH3(g) → CN* + 3.5 H2(g)", "rev-vdW-DF2": 1.1, "r²SCAN+rVV10": 1.23, "optB88-vdW": 1.13, "RPBE": 1.79, "range": "0.69 eV, 53% of their mean size (0.13 eV without RPBE)", "signs": "agree"}, "in_rev-vdW-DF2": {"bonded": "C to 4 Ru; N to 2 Ru", "bonds_to_the_slab_Å": {"C1–Ru(s)": [2.05, 2.06, 2.34, 2.35], "N2–Ru(s)": [2.08, 2.11]}, "own_bonds_Å": {"C1–N2": 1.29}, "bader_charge_e": -0.88, "bader_charges_e": {"C1": 0.19, "N2": -1.06}, "work_function_eV": {"clean": 5.2, "with_it": 5.39}, "d_band_centre_of_the_bonded_atoms_when_clean_eV": -1.38, "largest_move_of_a_slab_atom_Å": 0.12, "wavenumbers_cm-1": "277 336 341 362 408 1362", "poses_and_their_eV_above_it_on_the_structures_mesh": [["C to 4 Ru; N to 2 Ru", 0.0], ["C to 4 Ru; N to 2 Ru", 0.02]], "structure_Å": "C1 0.00 0.00 0.93; N2 0.06 -1.17 1.45; Ru(s) 1.27 1.14 -0.23; Ru(s) 1.29 -1.61 -0.20; Ru(s) -1.44 -1.65 0.09; Ru(s) -1.41 1.21 0.06"}, "run_times": ["a search for a fragment's poses with the learned potential PET-MAD (58 atoms): 78 s on 16 vCPUs (AMD EPYC).", "relaxations with a learned potential, and not DFT (58 atoms): 7 s on one shared H100.", "rev-vdW-DF2 relaxation of a slab, 3 runs (56 to 58 atoms): 27 to 60 s each on 16 vCPUs (AMD EPYC).", "rev-vdW-DF2 single point on a slab, with a search for lower electronic states, 3 runs (56 to 58 atoms): 19 to 235 s each on 16 vCPUs (AMD EPYC, Intel Xeon).", "r²SCAN+rVV10 single point on a slab, with a search for lower electronic states, 2 runs (56 to 58 atoms): 122 to 171 s each on 16 vCPUs (AMD EPYC).", "optB88-vdW single point on a slab, with a search for lower electronic states, 2 runs (56 to 58 atoms): 26 to 37 s each on 16 vCPUs (AMD EPYC).", "RPBE single point on a slab, with a search for lower electronic states, 2 runs (56 to 58 atoms): 19 to 50 s each on 16 vCPUs (AMD EPYC, Intel Xeon).", "rev-vdW-DF2 force constants of an adsorbate by finite differences in the DFT code (58 atoms): 345 s on 16 vCPUs (Intel Xeon)."]}